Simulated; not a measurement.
{"formula": "RhPd2Pt5", "space_group": "Fmmm", "property": "orbital make-up of the electronic states", "method": {"name": "r²SCAN, with Löwdin's projections of the states", "program": "our DFT code", "known_error": "In our tests on 61 crystals, our DFT code and VASP agreed within 0.05 eV on a centre and 1 point on a share nine times in ten, but another choice of orbitals often changes a share by 10 to 60% of itself, and typically moves a centre by 0.1 eV, or by 0.3 for an early metal's d and 0.7 for a metal's p."}, "notes": ["Our DFT code projects the states on free atoms' orbitals, made orthogonal by Löwdin's method, and our own script averages over energy, so counts and shares are approximate.", "A shell's centre is the mean energy of the middle 80% of its filled states, over all its element's atoms, and its marks are the means around their 10% and 90% points. Its count includes its share of the bonds, so a formally empty shell has one too.", "Energies are from the Fermi level, and states are counted down to −12 eV. A shell may have gaps between its marks, so its centre is a mean and needn't be a level. Weight in a distant band can pull a mark far out, and the centre too.", "Densities of states are of both spins, and are converged to about 5%, except beside narrow peaks and in dips. Those at the Fermi level are averaged over about 0.1 eV, so beside a steep edge they take in its tail.", "The rest of the states lies in shells that aren't named, such as most elements' outer s, or in no orbital, as between the atoms. Most metals' empty p shells aren't projected on, so their neighbours' counts and shares take in part of that weight.", "These states are calculated without spin–orbit coupling, which would split Pt 5d.", "The remaining notes are on the crystal's structure and ground state.", "The magnetic orders were compared without spin–orbit coupling, which is strong on Rh, and can change which is lowest.", "r²SCAN can give a metal moments that are too large, or that the real one lacks, and can choose the wrong order."], "structure": {"cell": {"a": 5.536, "b": 7.864, "c": 11.076}, "sites": [["Rh", "4a", 0, 0, 0], ["Pd", "8i", 0, 0, 0.2491], ["Pt", "4b", 0, 0, 0.5], ["Pt", "16j", 0.25, 0.25, 0.124]], "relaxed_in": "r²SCAN", "starting_structure": "a calculated one from the Alexandria database"}, "values": {"filled_shells": {"Rh 4d": {"electrons_per_atom": 8.1, "centre_eV": -2.73, "lower_mark_eV": -5.6, "upper_mark_eV": -0.5}, "Pd 4d": {"electrons_per_atom": 9.2, "centre_eV": -2.89, "lower_mark_eV": -5.4, "upper_mark_eV": -0.7}, "Pt 5d": {"electrons_per_atom": 8.9, "centre_eV": -3.38, "lower_mark_eV": -5.9, "upper_mark_eV": -0.7}}, "states_at_the_fermi_level_per_eV_per_atom": 1.1, "mean_states_per_eV_per_atom_in_ranges_from_the_fermi_level": {"−1.5 to 0 eV": 1.38, "−0.3 to 0 eV": 1.41, "0 to 0.3 eV": 1.07, "0 to 1.5 eV": 0.61}, "shares_at_the_fermi_level_percent": {"Pt 5d": 60, "Pd 4d": 20, "Rh 4d": 15, "the rest": 5}, "states_at_the_fermi_level_per_eV_per_atom_of_its_element": {"Rh 4d": 1.32, "Pd 4d": 0.88, "Pt 5d": 1.05}}, "ground_state": {"method": "r²SCAN", "program": "our DFT code", "energy_above_hull_meV_per_atom": 6, "magnetic_order": "ferromagnetic"}, "notes_on_the_results": {"notes": ["Within 1.5 eV of the Fermi level the density of states, per eV and atom and averaged over about 0.1 eV, is highest (1.69) at −0.35 eV. Within 1.5 eV of the Fermi level it is lowest (0.25) at +1.35 eV."]}, "run_times": {"this_property": ["Our DFT code, r²SCAN single point with density of states (8 atoms, 9×9×9 k-mesh, 16×16×16 k-mesh for the density of states, spin-polarised): 85 s on 16 vCPUs (AMD EPYC)."]}}